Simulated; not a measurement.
{"material": "amorphous C₆₅B₁₈N₁₇ at 2.546 g/cm³", "nominal_atomic_percent": {"B": 18.0, "C": 65.0, "N": 17.0}, "how_its_cells_were_made": "Learned potentials (NEPs) cooled 6 melts of about 101 atoms (starting temperature 4300 to 5000 K) at 11 to 40 K/ps, at the stated density. Of several coolings of each, the amorphous one of lowest energy was annealed by the learned potential PET-MAD. The amorphous ones were 3 from NEP89. VASP, in r²SCAN+rVV10 without spin, then relaxed each glass's atoms at 0 K. Springs hindered gas molecules from forming while it was hot. The density is an input. So fast a quench leaves far more dangling bonds than a real film has, and the composition may really crystallise or unmix.", "cell": "Number 1 of 3. One cell's values scatter about the glass's.", "atoms_in_the_cell": {"B": 19, "C": 66, "N": 17}, "structure": {"method": "A learned potential's quench, last relaxed in r²SCAN+rVV10 by our DFT code.", "cubic_cell_side_angstrom": 9.307, "positions_angstrom": {"B": [[2.74, 7.46, 6.1], [8.18, 1.82, 5.01], [1.59, 5.51, 6.13], [3.39, 5.88, 4.31], [1.47, 6.19, 3.64], [6.63, 5.11, 7.12], [0.43, 1.07, 0.88], [7.97, 2.88, 1.17], [3.46, 7.65, 2.49], [4.17, 2.31, 6.19], [6.86, 8.89, 5.0], [2.33, 3.17, 7.35], [3.31, 1.11, 2.02], [5.49, 8.9, 2.25], [3.62, 4.93, 6.31], [7.65, 0.49, 1.91], [1.51, 8.21, 0.83], [5.85, 1.69, 4.51], [8.39, 8.14, 5.05]], "C": [[7.35, 3.24, 5.23], [7.22, 7.39, 2.23], [0.47, 4.54, 9.1], [9.08, 0.16, 1.88], [4.91, 3.08, 8.41], [1.05, 3.47, 0.42], [5.3, 6.93, 5.65], [8.64, 4.26, 8.3], [1.36, 1.21, 4.19], [4.09, 7.12, 9.24], [6.09, 8.07, 8.18], [1.27, 2.07, 7.61], [6.08, 2.52, 7.54], [0.43, 7.92, 6.8], [5.78, 5.43, 2.88], [4.83, 2.67, 0.63], [0.19, 8.16, 1.83], [5.09, 3.95, 4.63], [0.53, 3.28, 3.62], [9.19, 2.1, 7.24], [6.29, 1.1, 7.59], [3.29, 1.36, 8.67], [5.05, 3.75, 1.63], [3.37, 2.15, 0.71], [8.98, 4.48, 3.75], [8.61, 7.07, 2.31], [4.55, 1.23, 5.18], [8.76, 6.45, 8.42], [2.27, 1.72, 3.22], [2.82, 8.83, 5.49], [2.56, 3.51, 0.72], [1.81, 3.06, 3.02], [1.85, 1.08, 8.39], [1.73, 6.7, 0.24], [7.94, 5.42, 7.98], [3.06, 6.12, 0.16], [5.47, 5.5, 8.15], [3.75, 8.45, 0.29], [5.44, 0.03, 8.19], [1.57, 0.19, 5.16], [7.0, 3.46, 6.8], [2.69, 3.84, 2.19], [5.97, 6.74, 2.61], [5.67, 1.73, 1.39], [7.52, 5.84, 5.0], [0.29, 9.09, 5.92], [5.42, 8.28, 5.22], [8.65, 7.66, 7.68], [3.39, 4.76, 9.28], [8.0, 4.48, 4.7], [8.46, 6.73, 4.49], [4.41, 3.76, 5.77], [5.3, 6.88, 8.54], [0.65, 5.95, 9.11], [4.56, 4.92, 3.63], [4.22, 9.19, 5.22], [4.0, 4.09, 2.51], [3.93, 6.43, 5.9], [7.44, 0.4, 7.11], [4.17, 0.17, 8.78], [6.29, 4.37, 1.97], [8.66, 0.96, 6.44], [3.7, 2.41, 7.7], [7.43, 8.36, 7.61], [9.24, 6.05, 3.36], [8.35, 3.17, 7.48]], "N": [[7.04, 0.9, 4.48], [2.3, 4.53, 6.92], [7.49, 4.15, 1.52], [6.14, 3.08, 4.35], [4.9, 0.88, 2.13], [4.91, 7.67, 2.61], [2.71, 6.79, 3.26], [1.14, 0.26, 9.24], [2.92, 8.68, 1.46], [6.83, 8.67, 1.92], [7.03, 1.72, 1.42], [4.6, 4.55, 8.59], [1.42, 6.99, 6.57], [6.4, 6.04, 5.83], [0.13, 2.51, 0.84], [1.9, 5.39, 4.73], [0.23, 2.09, 4.28]]}}, "density": {"method": "It's an input.", "g_per_cm3": 2.55}, "pressure": {"method": "The static pressure at that density, in r²SCAN+rVV10 by our DFT code.", "known_error": "It was within 1.5 GPa of VASP's in 19 films. It depends on the quench, and isn't a prediction of a deposited film's stress.", "gpa": -1.3}, "thermal_conductivity": {"method": "Calculated by the harmonic theory of Allen and Feldman, in r²SCAN+rVV10 without spin, by our plane-wave PAW DFT code. That relaxed the cell's atoms again at its volume, to 0.003 eV/Å, and found its force constants by perturbation theory, at 500 eV and the k-point (¼, ¼, ¼). They were interpolated to 4×4×4 wavevectors. The long-ranged forces of the Born charges are left out in this cell, where the filled and empty levels at that k-point, which may be a defect's, lie within 0.5 eV, and the levels there are smeared by 0.05 eV. A mode's diffusivity sums its couplings to the others by the heat flux, and we gave that sum's delta function a Gaussian's standard deviation of 2.5 meV, which is four spacings of the lower half of the modes. The modes have Bose–Einstein statistics, and the structure is frozen at every temperature. Anharmonicity, the long free paths of sound waves, any electrons' heat and a film's interfaces are left out.", "known_error": "It failed its check, and can read far too low. For 17 films of silicon nitride, silicon and carbon at room temperature, it gave a median 0.7 of the measured value, and 0.4 to 1.0 for eight in ten. It told them apart no better than one constant does. Hydrogenated silicon came out at a third of the measured value, and a bulk diamond-like carbon at under a tenth. Three carbon films read 0.8 to 1.5 at room temperature, and 0.4 to 0.9 at 100 K.", "cautions": ["Some of these results are doubtful; see the notes after them."], "at_300_k_w_per_m_k": 1.88, "along_x_y_and_z_at_300_k_w_per_m_k": [2.27, 2.4, 0.963], "by_temperature_w_per_m_k": {"100 K": 0.475, "150 K": 0.863, "200 K": 1.24, "250 K": 1.59, "300 K": 1.88, "400 K": 2.31, "500 K": 2.59, "600 K": 2.78}, "notes_on_the_results": {"cautions": ["In this cell, halving or doubling the Gaussian changes the value at 100 K by 29%."]}}, "notes_on_the_results": {"remarks": ["3 of the 6 melts ended with crystallites or stacked layers, and are left out."]}, "run_times": ["r²SCAN+rVV10 relaxation, perturbation theory and Allen–Feldman sums in our DFT code (102 atoms): 314 s on 16 vCPUs (AMD EPYC)."]}